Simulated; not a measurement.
{"formula": "LaHfF7", "space_group": "P2_1", "property": "refractive index and optical absorption", "method": {"name": "r²SCAN by independent particles, moved to HSE06's gap, without excitons, local fields, phonons or spin–orbit coupling", "program": "dft", "known_error": "In our tests on 54 crystals with direct gaps over 1.2 eV, it missed the refractive index measured below the gap by 3% on average, while Abbe numbers were about a quarter too high, and absorption near the edge was often only half the measured."}, "notes": ["r²SCAN misplaces the f levels of La, so the transitions from or to them are unreliable.", "The onsets rest on HSE06's gap, which is too narrow in such halides, and leave out excitons, which lower a real edge and so take back part of that error. In our tests on five, that gap lay from 1.5 eV under the measured edge of absorption to 0.3 above it.", "The remaining notes are on the crystal's structure and ground state.", "The gap of a halide in r²SCAN is typically 25 to 35% too narrow, by our tests."], "structure": {"cell": {"a": 6.344, "b": 5.887, "c": 8.525, "beta": 102.42}, "sites": [["La", "2a", 0.159, 0, 0.1879], ["Hf", "2a", 0.3097, 0.0101, 0.7233], ["F", "2a", 0.0704, 0.7851, 0.7126], ["F", "2a", 0.063, 0.6757, 0.0294], ["F", "2a", 0.1035, 0.2719, 0.7071], ["F", "2a", 0.2638, 0.0006, 0.4841], ["F", "2a", 0.3539, 0.0195, 0.9629], ["F", "2a", 0.4584, 0.7428, 0.2702], ["F", "2a", 0.459, 0.2719, 0.257]], "relaxed_in": "r²SCAN", "starting_structure": "a calculated one from the Materials Project"}, "values": {"refractive_index_at_long_wavelengths": 1.46, "electronic_permittivity": 2.12, "refractive_index_at_589_nm": 1.46, "refractive_index_at_589_nm_by_polarisation": {"at 14° from a": 1.46, "along b": 1.46, "at 27° from c": 1.47}, "birefringence_at_long_wavelengths": 0.012, "birefringence_at_589_nm": 0.012, "abbe_number": 92, "onset_of_direct_absorption_at_1_per_μm_eV": 9.3, "onset_above_band_gap_eV": 0.02, "onset_of_direct_absorption_at_10_per_μm_eV": 9.41, "direct_absorption_at_589_nm_per_μm": 0, "efficiency_of_an_ideal_solar_cell_0.5_μm_thick_by_direct_absorption_percent": 0.0}, "ground_state": {"method": "r²SCAN", "program": "dft", "energy_above_hull_meV_per_atom": 27, "magnetic_order": "none"}, "notes_on_the_results": {"notes": ["Every transition is moved up by 1.91 eV, which makes the least direct gap 9.29 eV, as in HSE06. That is also its band gap, to within 0.02 eV.", "The transition across r²SCAN's least direct gap, at Γ, is weak: its Kane energy 2|p|²/m is 0.07 eV, as a mean over polarisations. That is summed over the 3 transitions within about 0.03 eV of the lowest. The first transition at that point whose mean Kane energy is 1 eV or more lies 0.97 eV higher.", "The polarisations' onsets lie close together: their spread, from where one reaches 1 per μm to where all do, is 0.03 eV.", "Up to 16 eV, the mean ε₂, smoothed, has peaks of 3.9 at 11.2 eV and 2.6 at 13.2 eV."]}, "run_times": {"this_property": ["HSE06 single point with band energies (18 atoms, 18 k-points, bands at 7 k-points): 30 s on 16 vCPUs (AMD EPYC).", "r²SCAN single point with independent-particle optics, 2 runs (18 atoms, 60 k-points): 52 s (1 k-point for the optics, 80 empty bands) and 10 min (106 empty bands) on 4 vCPUs (AMD EPYC).", "Together these used 52 vCPU-minutes."]}}